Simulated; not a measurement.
{"formula": "WO(PO4)", "space_group": "P2_12_12_1", "property": "dielectric response", "method": {"name": "r²SCAN+U (U = 3 eV on W) finite displacements for the vibrations and the Born charges, by forces and Berry phases, and HSE06 perturbation theory for the electronic permittivity, at 0 K, in its magnetic order and averaged over that order's domains", "program": "dft", "known_error": "In our tests of this method on magnetic insulators in which HSE06 gave a value, most of them with a U, the electronic permittivity was typically 5% from the measured one (12 crystals, whose mean errors reached 10%), and the static one typically 7% (15, many measured at room temperature, whose mean errors reached 21%), but no tested crystal had a moment on a 4d or 5d metal."}, "notes": ["Perturbation theory here doesn't take r²SCAN with spin, so the electronic permittivity is HSE06's, on the same structure.", "The indices and the reflectance, at normal incidence, hold well below the gap and above the vibrations, and the polarisability is by Clausius and Mossotti's relation. A single permittivity is a mean over directions, and the single index and the reflectance follow from the mean electronic permittivity. The principal indices are listed lowest first, and the birefringence is their spread.", "Tensors have x along a and y in the plane of a and b, and a Born tensor is that of the atom at its site's listed position, with a row for each direction of the field. An element's sites are numbered in the structure's order.", "The listed frequencies are harmonic, at Γ and transverse, with each degenerate set given once. Stability away from Γ wasn't calculated.", "The static permittivity is for a cell that keeps its shape, so it leaves out any part from a piezoelectric strain.", "The values leave out spin–orbit coupling.", "The remaining notes are on the crystal's structure and ground state.", "The gap in r²SCAN+U may be too narrow, but a U on Mo or W can also open a gap in a crystal that is really a metal.", "The magnetic orders were compared without spin–orbit coupling, which is strong on W, and can change which is lowest.", "r²SCAN+U can choose the wrong magnetic order, or give one to a crystal that really has none.", "A U can give moments to a compound with one d electron that really has none, as it does the metal SrVO₃, and VO₂, whose ions really pair.", "With a U, an order of the d orbitals can distort a crystal far more than it really does."], "caution": "Some of these results are doubtful; see the notes after them.", "structure": {"cell": {"a": 5.197, "b": 6.65, "c": 11.21}, "sites": [["W", "4a", 0.2484, 0.079, 0.0636], ["P", "4a", 0.2343, 0.7201, 0.8433], ["O", "4a", 0.0166, 0.2753, 0.9841], ["O", "4a", 0.0332, 0.1245, 0.6482], ["O", "4a", 0.0648, 0.429, 0.3914], ["O", "4a", 0.2014, 0.2384, 0.2133], ["O", "4a", 0.2457, 0.915, 0.914]], "relaxed_in": "r²SCAN+U (U = 3 eV on W)", "starting_structure": "a calculated one from the Materials Project"}, "values": {"static_permittivity": 10.7, "electronic_permittivity": 4.18, "ionic_permittivity": 6.53, "refractive_index": 2.04, "principal_refractive_indices": [1.873, 2.037, 2.21], "birefringence": 0.337, "reflectance_below_the_gap": 0.118, "electronic_polarisability_Å3_per_formula_unit": 11.9, "static_permittivity_tensor": [[13.5, 0, 0], [0, 10.4, 0], [0, 0, 8.26]], "electronic_permittivity_tensor": [[4.88, 0, 0], [0, 4.15, 0], [0, 0, 3.51]], "born_charges_e": [{"site": "W", "mean": 6.28, "tensor": [[7.08, 0.16, 0.19], [1.1, 6.16, 0.72], [-0.75, 0.22, 5.6]]}, {"site": "P", "mean": 5.16, "tensor": [[4.89, -0.44, 0.55], [0.36, 5.45, -0.12], [-0.54, -0.29, 5.14]]}, {"site": "O1", "mean": -1.99, "tensor": [[-3.03, 1.54, -0.83], [1.12, -1.86, 0.45], [-0.64, 0.55, -1.08]]}, {"site": "O2", "mean": -2.37, "tensor": [[-3.21, 1.57, 0.74], [1.61, -2.43, -0.66], [0.89, -0.8, -1.47]]}, {"site": "O3", "mean": -2.59, "tensor": [[-3.69, 1.72, 0.85], [1.88, -2.59, -0.63], [0.97, -0.73, -1.49]]}, {"site": "O4", "mean": -2.28, "tensor": [[-1.05, 0.04, 0.22], [-0.17, -1.5, -1.07], [-0.16, -1.36, -4.29]]}, {"site": "O5", "mean": -2.21, "tensor": [[-0.99, -0.07, -0.1], [-0.15, -3.21, -2.15], [0.08, -1.31, -2.42]]}], "infrared_active_frequencies_cm-1": [43, 72, 76, 123, 134, 134, 157, 176, 184, 193, 206, 217, 223, 226, 233, 241, 247, 265, 273, 274, 280, 293, 297, 305, 308, 341, 348, 360, 371, 373, 392, 397, 405, 430, 430, 436, 572, 578, 580, 588, 590, 596, 604, 608, 615, 784, 873, 887, 986, 995, 998, 1047, 1050, 1054, 1088, 1095, 1104, 1126, 1133, 1242], "permittivity_that_each_adds": [0.03, 0.08, 0.03, 0.02, 0.2, 0.01, 0.01, 0.66, 0.03, 0.0, 0.0, 0.12, 0.04, 0.0, 0.5, 0.03, 0.79, 0.05, 0.04, 0.0, 0.0, 0.19, 0.72, 0.13, 0.71, 0.0, 0.1, 0.02, 0.09, 0.09, 0.0, 0.06, 0.0, 0.06, 0.01, 0.0, 0.0, 0.03, 0.04, 0.0, 0.01, 0.0, 0.0, 0.02, 0.01, 0.29, 0.07, 0.26, 0.33, 0.0, 0.0, 0.12, 0.02, 0.32, 0.01, 0.0, 0.01, 0.14, 0.03, 0.0], "other_optical_frequencies_cm-1": [61, 112, 145, 164, 178, 200, 209, 259, 283, 321, 355, 372, 424, 576, 588, 600, 783, 986, 1039, 1052, 1123], "highest_polar_longitudinal_frequency_cm-1": 1242}, "ground_state": {"method": "r²SCAN+U", "program": "dft", "energy_above_hull_meV_per_atom": 0, "magnetic_order": "ferromagnetic"}, "notes_on_the_results": {"notes": ["Of the 6.53 that the ions add to the mean permittivity, 0.79 comes from the vibration at 247 cm⁻¹ (kinetic energy 74% O and 20% W), 0.72 from that at 297 cm⁻¹ (62% O and 30% W) and 0.71 from that at 308 cm⁻¹ (76% O and 19% W). The lowest vibration that adds 0.1 or more is at 134 cm⁻¹ (72% O, 17% W and 12% P), and adds 0.20. The polar vibrations' mean frequency, weighted by what each adds and taken over inverse squares, is 245 cm⁻¹. That leaves out those under 72 cm⁻¹, which together add only 0.03.", "The lowest optical vibration's kinetic energy is 71% O and 28% W, and the highest one's 66% O and 34% P.", "Where the gap without exact exchange is narrow or closed, as it is here, HSE06's electronic permittivity can be far off.", "For comparison, the crystal was relaxed again and calculated wholly in PBEsol, with a U of 6.2 eV on W. Its volume there is 1.0% larger. Its gap on the k-mesh is then 1.55 eV. That gives a mean electronic permittivity of 3.95 and a static one of 10.4, with the lowest vibration at 47 cm⁻¹. That relaxation, and any run in PBEsol with phonons or Berry phases, count in this record's times, but not in its values.", "The remaining notes are on the crystal's structure and ground state.", "The crystal's relaxation began in space group Pnma with 28 atoms in the primitive cell, and didn't keep that symmetry."]}, "run_times": {"this_property": ["r²SCAN+U finite-difference Γ-point phonons with their ground state (28 atoms, 60 k-points, spin-polarised): 30 min on 16 vCPUs (AMD EPYC).", "r²SCAN+U single point with Berry-phase polarisation, 85 runs (28 atoms, 168 k-points, spin-polarised): 44 s to 1.8 min each on 16 vCPUs (AMD EPYC), summing to 1.8 h.", "HSE06 single point (28 atoms, 24 k-points, spin-polarised): 13 min on 16 vCPUs (AMD EPYC).", "HSE06 DFPT permittivity and Born charges with their ground state (28 atoms, 24 k-points, further k-points of its own for the field's response, spin-polarised): 18 min on 32 vCPUs (AMD EPYC).", "PBEsol+U single point, 2 runs (28 atoms, 24 k-points, spin-polarised): 26 to 32 s each on 4 vCPUs (AMD EPYC).", "PBEsol+U search for the lowest filling of the orbitals (28 atoms, 6 k-points, spin-polarised, light settings): 1.8 min on 4 vCPUs (AMD EPYC).", "PBEsol+U relaxation, 2 runs (28 atoms, spin-polarised): 20 s (108 k-points, 2 steps) and 36 s (24 k-points, 9 steps) on 16 vCPUs (AMD EPYC).", "PBEsol+U single point with band energies, 3 runs (28 atoms, 108 k-points, spin-polarised): from 28 s (bands at 32 k-points) to 66 s (bands at 78 k-points) on 16 vCPUs (AMD EPYC), summing to 2.1 min.", "PBEsol+U DFPT Γ-point phonons, permittivity and Born charges with their ground state (28 atoms, 40 k-points, further k-points of its own for the field's response, spin-polarised): 5.5 min on 16 vCPUs (AMD EPYC).", "Together these used 53 vCPU-hours."]}}